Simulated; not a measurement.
{"formula": "InNb2O6", "space_group": "C2/m", "property": "relaxed structure and formation energy", "method": {"name": "r²SCAN", "program": "dft", "known_error": "On oxides and halides in our tests, it missed measured formation enthalpies by 0.07 eV per atom and volumes by 1% on average. Its competing phases and elements may have used one too. Put on one zero, their energies agreed within 0.13 meV per atom in nine of ten, but about one magnetic run in fifty ended in another state."}, "notes": ["A learned potential took the relaxation's first steps, and DFT finished it. No distortion of lower symmetry was looked for, except any that an order of spins or orbitals brings, so the crystal may be unstable against one.", "The hull is built from a list of measured and predicted phases of these elements, in the same method. Most of those were relaxed by a learned potential and then loosely by DFT, which in a few left the potential's cell as it was.", "In our tests the cohesive energies of 22 transition metals missed by 0.4 eV per atom on average, and a compound carries its elements' errors in proportion.", "The states at the Fermi level are averaged over about 0.1 eV.", "A label such as O1 counts that element's sites, in the structure's order.", "The formation energy is relative to tetragonal In, bcc Nb and O₂ molecules.", "Our list of phases has no other structure of this formula, so none was compared."], "structure": {"cell": {"a": 10.023, "b": 3.811, "c": 7.116, "beta": 116.42}, "sites": [["In", "2a", 0, 0, 0], ["Nb", "4i", 0.179, 0, 0.6278], ["O", "4i", 0.0182, 0, 0.6926], ["O", "4i", 0.2962, 0, 0.4269], ["O", "4i", 0.3436, 0, 0.8873]], "relaxed_in": "r²SCAN", "before_relaxation": {"source": "a calculated one from the Alexandria database", "space_group": "C2/m", "cell": {"a": 10.188, "b": 3.863, "c": 7.299, "beta": 116.24}, "sites": [["In", "2a", 0, 0, 0], ["Nb", "4i", 0.1792, 0, 0.6275], ["O", "4i", 0.0192, 0, 0.6914], ["O", "4i", 0.2974, 0, 0.4292], ["O", "4i", 0.342, 0, 0.8837]]}}, "values": {"formation_energy_eV_per_atom": -2.506, "energy_above_hull_meV_per_atom": 109, "cohesive_energy_eV_per_atom": 6.1, "band_gap_eV": 0.0, "states_at_fermi_level_per_eV_per_atom": 0.35, "unenhanced_sommerfeld_coefficient_mJ_per_K2_per_mol_of_atoms": 0.81, "density_g_per_cm3": 5.41, "volume_Å3_per_atom": 13.53, "magnetic_order": "none", "dimensions_of_bonding": 3, "is_polar": false, "nearest_neighbours_Å": {"Nb–O": 1.85, "In–O": 2.27}, "neighbours": {"In": "6 O (2 at 2.27 and 4 at 2.37 Å) [InO₆ octahedron, angles 73 to 107°]", "Nb": "6 O at 1.85 to 2.26 Å [NbO₆ octahedron, uneven bonds, angles 74 to 104°]", "O1": "2 Nb at 1.86 and 2.26 Å and 1 In at 2.27 Å", "O2": "3 Nb (2 at 1.98 and 1 at 2.22 Å)", "O3": "1 Nb at 1.85 Å and 2 In at 2.37 Å"}, "shortest_distances_of_other_pairs_Å": {"Nb–Nb": 3.22, "In–Nb": 3.66, "In–In": 3.81}, "lowest_mixture_of_other_formulas": [{"formula": "InNbO4", "space_group": "P2/c", "share_of_atoms": 0.491, "formation_energy_eV_per_atom": -2.51, "structure_is_from": "the Materials Project"}, {"formula": "Nb12O29", "space_group": "C2/m", "share_of_atoms": 0.479, "formation_energy_eV_per_atom": -2.881, "structure_is_from": "the Materials Project"}, {"formula": "In", "share_of_atoms": 0.029}], "energy_above_that_mixture_meV_per_atom": 109}, "notes_on_the_results": {"notes": ["Through its 6 O, In shares edges with 2 In, and corners with 8 Nb. Through its 6 O, Nb shares edges with 3 Nb, and corners with 4 In and 2 Nb (Nb–O–Nb 148°).", "No lower state came from starting with parallel or opposed spins."]}, "run_times": {"relaxation_and_ground_state": ["The learned potential PET-MAD, first guess at the structure, which DFT may not use (9 atoms): 8 s on 4 vCPUs (Intel Xeon).", "r²SCAN single point, 6 runs (9 atoms): from 5 s (180 k-points, light settings) to 17 s (180 k-points, spin-polarised, light settings) on 4 vCPUs (AMD EPYC), summing to 66 s.", "r²SCAN single point, 5 runs: from 6 s to 8 s (both of those: 18 atoms, 90 k-points, spin-polarised, light settings) on 16 vCPUs (AMD EPYC), summing to 35 s.", "r²SCAN relaxation (9 atoms, 360 k-points, 8 steps): 9 s on 16 vCPUs (AMD EPYC).", "r²SCAN single point with band energies (9 atoms, 400 k-points, bands at 482 k-points): 9 s on 16 vCPUs (AMD EPYC).", "Together these used 19 vCPU-minutes."]}}